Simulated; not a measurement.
{"formula": "C18H22CuN4O8", "space_group": "P-1", "property": "band gap", "method": {"name": "HSE06, without phonons or spin–orbit coupling", "program": "dft", "known_error": "In our tests on nine magnetic oxides of copper, HSE06's gap was always wider than the measured one, by 1.4 eV on average."}, "notes": ["The least direct gap is taken within one spin.", "Excitations within a partly filled d shell can absorb light far below this gap.", "Coordinates of k are in the reciprocal axes of the conventional cell.", "The remaining notes are on the crystal's structure and ground state.", "r²SCAN binds monovalent Cu in oxides too weakly against divalent Cu and the metal, by about 0.1 eV for each Cu atom in our test against measurement. So it makes Cu₂O unstable against CuO and Cu, though the real one is stable.", "r²SCAN+rVV10 can choose the wrong magnetic order, or give one to a crystal that really has none."], "caution": "The crystal's structure or ground state is in some doubt; see the notes after the results.", "structure": {"cell": {"a": 5.208, "b": 7.969, "c": 12.094, "alpha": 104.89, "beta": 93.92, "gamma": 108.74}, "sites": [["N", "2i", 0.0527, 0.8406, 0.0901], ["N", "2i", 0.4822, 0.7216, 0.5685], ["H", "2i", 0.1166, 0.1414, 0.3411], ["H", "2i", 0.1989, 0.1147, 0.7898], ["H", "2i", 0.2052, 0.5039, 0.2384], ["H", "2i", 0.2182, 0.3859, 0.3842], ["H", "2i", 0.2253, 0.8724, 0.5493], ["H", "2i", 0.3145, 0.6032, 0.5637], ["H", "2i", 0.352, 0.895, 0.6957], ["H", "2i", 0.3497, 0.2691, 0.2659], ["H", "2i", 0.4146, 0.5561, 0.0655], ["H", "2i", 0.4268, -0.0098, 0.3886], ["H", "2i", 0.4561, 0.2838, 0.5132], ["Cu", "1a", 0, 0, 0], ["C", "2i", 0.0104, 0.3082, 0.7613], ["C", "2i", 0.0618, 0.1883, 0.8181], ["C", "2i", 0.1413, 0.3352, 0.6566], ["C", "2i", 0.1644, 0.5992, 0.1966], ["C", "2i", 0.2219, 0.7514, 0.0493], ["C", "2i", 0.2818, 0.6291, 0.1006], ["C", "2i", 0.2853, 0.2695, 0.3499], ["C", "2i", 0.3303, 0.7921, 0.9432], ["C", "2i", 0.402, 0.8861, 0.6087], ["O", "2i", 0.0736, 0.4376, 0.6059], ["O", "2i", 0.2286, 0.8947, 0.9014], ["O", "2i", 0.3045, 0.2506, 0.6278], ["O", "2i", 0.5039, 0.729, 0.9038]], "relaxed_in": "r²SCAN+rVV10", "starting_structure": "a measured one from the Crystallography Open Database"}, "values": {"band_gap_eV": 3.7, "gap_type": "indirect", "valence_top_at": "zone-boundary point k = (0.5, −0.5, 0)", "conduction_bottom_at": "Γ", "least_direct_gap_eV": 3.75, "least_direct_gap_at": "zone-boundary point k = (0, 0, 0.5)", "sizes_of_the_largest_moments_within_atomic_spheres_μB": {"Cu": 0.73}}, "ground_state": {"method": "r²SCAN+rVV10", "program": "dft", "energy_above_hull_meV_per_atom": 170, "band_gap_eV": 1.79, "magnetic_order": "ferromagnetic", "kind_of_order_is_decided_in_this_method": false}, "notes_on_the_results": {"notes": ["Both edges belong to the majority spin.", "The remaining notes are on the crystal's structure and ground state.", "Its volume ends 7% smaller than in the measured structure from which it began. The calculation leaves out thermal and zero-point expansion.", "The magnetic order is undecided, since the lowest states are too close to rank with confidence.", "The gap depends on the order: in r²SCAN+rVV10 and on the same k-points, another state, with opposed spins and no net moment, has a gap that is 0.08 eV wider."]}, "run_times": {"this_property": ["HSE06 single point with band energies (53 atoms, 24 k-points, bands at 4 k-points, spin-polarised): 46 s on 32 vCPUs (AMD EPYC)."]}}